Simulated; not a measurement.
{"material": "hydrogenated amorphous silicon, with 10% H", "defect": "B in place of Si", "method": "These results are calculated by density functional theory, in the hybrid HSE06 unless a key names another functional. The film is modelled by 6 periodic cells, with no surface, which were chosen from 20 for a low energy, a wide gap and few dangling bonds. First learned NEP potentials quenched them from the melt at about 20 K/ps and a chosen density, with springs against gas molecules, and the learned PET-MAD-S 1.6 annealed those. r²SCAN then aged each by keeping whichever of over 100 local disturbances lowered it, and r²SCAN+rVV10 relaxed it to zero stress. Plain r²SCAN then relaxed its atoms once more. Each site is a random Si atom of a cell. The film only relaxes about the defect, and isn't melted or annealed with it, so an impurity that was there during growth may be bonded otherwise. A plane-wave PAW code relaxed each charge at fixed volume and spin, first in r²SCAN (500 eV) from distorted starts and from the neighbouring charges' structures, and then in HSE06 (450 eV) from the best of those, at Γ. Spin–orbit coupling and zero-point motion are left out. Charged cells have Kumagai and Oba's correction, and vertical levels that of Gake et al., both in our own code, with the film's dielectric constants from perturbation theory in r²SCAN, at Γ in one to three of its cells.", "known_error": "The cell's size and the search weren't tested for this film. In oxides and nitrides each moved a site's level in HSE06 by about 0.2 eV. Three of its six cells have a three-fold Si of their own, and HSE06 gaps about 0.35 eV narrower. A state with no unpaired electron may hold its pair away from any added defect.", "check_against_measurements": "Only one quantity was checked in this film. In HSE06, the U of the dangling bond that an H vacancy leaves was 0.15 eV, with a standard deviation of 0.24 over four sites, against about 0.3 from spin resonance.", "definitions": "A level is the Fermi level at which two relaxed charges are equal in energy, whatever barrier lies between them. A vertical level keeps the atoms of its first charge, and has no attraction between electron and hole. Each method's edges are its own highest filled and lowest empty levels of the same cell with nothing added. They can be tail states, and they and the film's own traps can lie on the miscoordinated atoms that a fast quench leaves. U is the level at which a charge gains an electron less that at which it loses one. It is given only at sites where every carrier is on or beside the defect, and the spin on the B changes in both steps with no bond between anions made or broken, so its mean needn't be the difference of the mean levels. A carrier counts as spread if under about half of it lies in a sphere of 15 atoms' volume. So small a cell can't hold a shallow, hydrogen-like state. A state with no unpaired electron is spin-restricted. Each method has its own state of each charge, which is the lowest that it found, except that one with a spread carrier has to be 0.7 eV lower to count, and one with a carrier trapped elsewhere 0.5 eV. Charges that weren't tried can be lower, as the film itself can trap further carriers. A bond is any contact within 0.45 Å of the covalent radii's sum that no third atom bridges at over 80°. Formation energies have the Fermi level at the method's own valence edge, and exchange atoms with α-rhombohedral B and Si. They leave out what the glass itself gained, where undoing the defect shows a gain.", "charges_tried": ["0", "−1"], "sites": 6, "levels": [{"charges": "0/−1", "above_valence_edge_in_hse06_ev": {"mean": 0.4, "standard_deviation": 0.11, "sites": 6}, "below_conduction_edge_in_hse06_ev": {"mean": 1.07, "standard_deviation": 0.29, "sites": 6}, "above_valence_edge_by_site_in_hse06_ev": [0.36, 0.23, 0.39, 0.58, 0.46, 0.37], "above_valence_edge_in_r2scan_ev": {"mean": 0.28, "standard_deviation": 0.07, "sites": 5}, "notes_on_hse06": ["At all 6 sites a carrier lies mainly on the film's atoms beyond the defect's first neighbours at charge 0, in a trap that the film has anyway or that the defect made."]}], "states_in_hse06": [{"charge": "0", "sites_by_where_its_carriers_lie": {"some trapped elsewhere in the film": 6}, "sites_where_it_is_the_lowest_of_the_charges_tried_somewhere_in_the_gap": 6, "sites_by_unpaired_electrons": {"1": 6}, "sites_by_element_with_most_spin": {"Si": 6}, "spin_on_the_added_B_where_the_state_has_unpaired_electrons": {"mean": 0.0, "standard_deviation": 0.0, "sites": 6}, "bonds_of_the_added_B": {"Si": {"mean_number": 3.7, "mean_length_angstrom": 2.09}, "H": {"mean_number": 0.3, "mean_length_angstrom": 1.21}}, "formation_energy_in_r2scan_ev": {"mean": 0.83, "standard_deviation": 0.36, "sites": 5}}, {"charge": "−1", "sites_where_it_is_the_lowest_of_the_charges_tried_somewhere_in_the_gap": 6, "sites_by_unpaired_electrons": {"0": 6}, "bonds_of_the_added_B": {"Si": {"mean_number": 3.7, "mean_length_angstrom": 2.09}, "H": {"mean_number": 0.3, "mean_length_angstrom": 1.21}}, "formation_energy_in_r2scan_ev": {"mean": 1.15, "standard_deviation": 0.34, "sites": 6}}], "film": {"cells": 6, "atoms_in_a_cell": {"H": 12, "Si": 108}, "atoms_of_all_its_cells_by_number_of_bonds_in_r2scan": {"H": {"1": 71, "2": 1}, "Si": {"3": 3, "4": 643, "5": 2}}, "density_in_r2scan_rvv10_g_per_cm3": 2.16, "static_dielectric_constant_in_r2scan": 13.69, "electronic_dielectric_constant_in_r2scan": 13.16, "gap_in_hse06_ev": 1.47, "gap_in_r2scan_ev": 1.1, "cells_found_to_trap_one_hole_stably_with_nothing_added_in_hse06": "6 of 6", "level_of_that_hole_above_valence_edge_in_hse06_ev": {"mean": 0.19, "standard_deviation": 0.11, "sites": 6}, "cells_found_to_trap_one_electron_stably_with_nothing_added_in_hse06": "6 of 6", "level_of_that_electron_above_valence_edge_in_hse06_ev": {"mean": 1.24, "standard_deviation": 0.34, "sites": 6}}, "run_times": ["a batch of r²SCAN relaxations, 46 runs (120 atoms): 13 to 525 s each on 16 vCPUs (AMD EPYC, Intel Xeon).", "a batch of HSE06 relaxations, 24 runs (120 atoms): 45 to 885 s each on 16 vCPUs (AMD EPYC, Intel Xeon)."]}